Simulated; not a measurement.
{"formula": "SrCe2ZnN4", "space_group": "Cmcm", "property": "electric field gradients and quadrupole couplings", "method": {"name": "r²SCAN", "program": "dft", "known_error": "In our tests on 74 crystals, 83 quadrupole couplings of various elements lay typically 10% from the measured ones, and within 25% four times in five, though small ones can be far off."}, "notes": ["The gradients are for atoms at rest. Vzz is the tensor's principal value of largest size. A coupling is the size of eQVzz/h, for the isotope's tabulated quadrupole moment Q (Stone, IAEA, INDC(NDS)-0833, 2021). A site's number counts its element's sites in the structure's order.", "Spin–orbit coupling is left out, which can move the gradients at and beside Ce. In our tests it moved some heavy elements' by next to nothing, and Bi's in Bi₂Se₃ by over half.", "The remaining notes are on the crystal's structure and ground state.", "The gap in r²SCAN is typically 20 to 30% too narrow, by our tests."], "caution": "Some of these results are doubtful; see the notes after them.", "values": {"sites": {"Sr": {"Vzz_1e21_V_per_m2": -2.48, "asymmetry": 0.47, "isotope": "87Sr", "quadrupole_coupling_size_MHz": 18.3, "highest_NQR_line_MHz": 2.99}, "Ce": {"Vzz_1e21_V_per_m2": 10.4, "asymmetry": 0.04}, "Zn": {"Vzz_1e21_V_per_m2": -4.09, "asymmetry": 0.33, "isotope": "67Zn", "quadrupole_coupling_size_MHz": 12.1, "highest_NQR_line_MHz": 3.55}, "N1": {"Vzz_1e21_V_per_m2": 3.07, "asymmetry": 0.16, "Vzz_axis": "at 89° to its shortest bond (to Ce)", "isotope": "14N", "quadrupole_coupling_size_MHz": 1.52, "highest_NQR_line_MHz": 1.2}, "N2": {"Vzz_1e21_V_per_m2": -3.79, "asymmetry": 0.8, "Vzz_axis": "along c", "isotope": "14N", "quadrupole_coupling_size_MHz": 1.87, "highest_NQR_line_MHz": 1.78}, "N3": {"Vzz_1e21_V_per_m2": 1.61, "asymmetry": 0.58, "Vzz_axis": "at 24° to its shortest bond (to Zn)", "isotope": "14N", "quadrupole_coupling_size_MHz": 0.796, "highest_NQR_line_MHz": 0.712}}}, "structure": {"cell": {"a": 3.585, "b": 11.808, "c": 11.782}, "sites": [["Sr", "4c", 0, 0.0995, 0.25], ["Ce", "8f", 0, 0.3686, 0.0533], ["Zn", "4c", 0, 0.833, 0.25], ["N", "4a", 0, 0, 0], ["N", "4c", 0, 0.4291, 0.25], ["N", "8f", 0, 0.2565, 0.6077]], "relaxed_in": "r²SCAN", "starting_structure": "a calculated one from the Alexandria database"}, "ground_state": {"method": "r²SCAN", "program": "dft", "energy_above_hull_meV_per_atom": 0, "magnetic_order": "none"}, "notes_on_the_results": {"notes": ["By Löwdin's projections, N1's p orbital along the axis of Vzz holds 1.33 electrons, and the two across it 1.37 each on average; N2's p orbital along the axis of Vzz holds 1.44 electrons, and the two across it 1.42 each on average; N3's p orbital along the axis of Vzz holds 1.38 electrons, and the two across it 1.40 each on average. These counts move charge from anions to cations, so they compare only between sites with like neighbours, and to about 0.03 electron. In our tests an imbalance of under 0.2 electron followed the gradient poorly.", "Where the asymmetry is near 1, Vzz's sign and axis say little."]}, "run_times": {"this_property": ["r²SCAN single point with electric field gradients (16 atoms, 192 k-points): 39 s on 4 vCPUs (AMD EPYC).", "r²SCAN single point (16 atoms, 192 k-points): 2.2 min on 4 vCPUs (Intel Xeon).", "Together these used 12 vCPU-minutes."]}}